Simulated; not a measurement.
{"title": "Br₂ splitting its Br–Br bond, from starts over GaBr₂ and As, on bare In₀.₅Ga₀.₅As(110) (after 2 Br₂)", "sort": "a cation's further halogenation", "process": "chemical etching, by neutral molecules or atoms in a vacuum, with no ions, light or solvent", "equation": "*GaBr₂ + Br₂(g) → *GaBr₂–Br + Br (on 1 As), where Br65 is shared with In52", "notation": "A star marks an atom that is bound to the rest of the solid, a dot a dangling bond, and (g) one molecule or atom in the gas. A cation is written with every halogen that touches it, shared ones included, and without its other anions, so that isn't its valence.", "surface": "bare In₀.₅Ga₀.₅As(110). The surface had already been through *Ga + *As + Br₂(g) → *Ga–Br + *As–Br. Then came *GaBr + *As + Br₂(g) → *GaBr–Br + *As–Br. Each earlier step gave the lowest such product that a search found, whatever its barrier. A freer search of one of those steps ended with another bond broken, and the search for this step didn't start from that form, whatever its energy.", "molecules": ["Br₂, bromine"], "series": [{"series": "A molecule parts over two of the surface's atoms (the etchant: Br₂; the proton's relay: none; the earlier steps: 2 × Br₂ on one cation; the atoms to which its halves are drawn: a cation and As)", "what_changes": "the surface and its site", "here": "bare In₀.₅Ga₀.₅As(110); Ga and As"}, {"series": "A molecule parts over two of the surface's atoms (the etchant: Br₂; the proton's relay: none; the surface: bare In₀.₅Ga₀.₅As(110); the atoms to which its halves are drawn: Ga and As; the earlier steps' gas: Br₂)", "what_changes": "the number of earlier steps on that atom", "here": "2"}, {"series": "A molecule parts over two of the surface's atoms (the etchant: X₂; the proton's relay: none; the surface: bare In₀.₅Ga₀.₅As(110); the earlier steps: 2 × X₂ on one Ga; the atoms to which its halves are drawn: Ga and As)", "what_changes": "the halogen X", "here": "Br"}], "method": {"slab": "The slab was cut from the bulk crystal, with 5 atomic layers and a bare, relaxed back. The lowest 2 are held. For this record DFT relaxed all but the 24 held atoms of the slab's 64 (Ga₁₅In₁₅As₃₀Br₄), in a periodic cell of 10.16 by 14.35 Å at 90° (1.46 nm²) that is 27.5 Å high.", "dft": "Plane-wave PAW DFT, with a cutoff of 510 eV (around which the plane waves fade out), a 2×2 mesh of k-points shifted from Γ by 0.5 and 0.5 of a step, Gaussian smearing of 0.01 eV and a dipole correction. Each gas is one molecule in a box, at the same cutoff. Structures were converged on r²SCAN+rVV10's own forces, to 0.03 eV/Å unless a doubt says otherwise, by our optimiser, in which a learned potential only chooses the next point. Each energy is then a single point with a search for lower electronic states, magnetic ones included. The values in HSE06-D3(BJ), rev-vdW-DF2, RPBE and ωB97M-V are such single points on r²SCAN+rVV10's structures, and not those methods' own minima or saddles. RPBE has no dispersion term, so can put a state that dispersion binds, as it does a large adsorbed molecule, far too high.", "search": "Paths were searched with the potential PET-MAD (PET-MAD-S 1.6, learned from r²SCAN without spin), with D3(BJ) added. From 3 choices of reacting atoms it relaxed 104 poses with the bonds half made, tried to climb from 10 of them to saddles, and drove the bonds from 10 other starts, and found 12 paths, repeats included. 4 of the lowest paths were then tried in DFT. The record gives one that runs downhill from the gas if there is one, and otherwise the lowest, preferring those without side reactions. Each saddle has a negative curvature in DFT, and was followed down on both sides. A lower path, or another reaction altogether, may exist. Any barrier between the gas and the path's start wasn't searched for in DFT. Beside those counts, a second search from 27 new starts, with another learned potential, offered DFT one further path.", "zero_point_terms": "They are harmonic, from the vibrations of 11 atoms at and around the reacting bonds, with all the others held.", "warnings": "The optimiser's points go through the program's interface for dynamics, which can warn of a trajectory's energy whenever the search jumps to an unrelated structure. A real change of electronic state at a given structure shows against its single point, and is then listed as a doubt."}, "known_errors": ["This sort of step hasn't been checked against measurements. Where 17 saddles from the same search were set against experiments, mostly for small molecules on silicon and metals, r²SCAN+rVV10's energy from the gas was off by 0.38 eV on average (70% of their mean size), and too low in 16.", "In a random 44 steps with a whole barrier, a harder search from another seed moved that by a mean 0.04 eV (3%), and lowered no highest saddle by over 0.05 eV, but in two it found only a barrier 0.3 or 0.5 eV (5 or 48%) higher. Of eight with a partial or stray path, it lowered one by 1.05 eV (75% of those barriers' mean). Of 11 with no barrier, it gave a saddle in one. ", "Energies are electronic ones, extrapolated to no smearing, with no zero-point, thermal or entropy terms and no spin–orbit coupling. They hold for this slab and coverage, and the slab's size wasn't varied for this case.", "A surface that earlier steps prepared may not be in its lowest form. "], "doubts": ["In this step both of the molecule's halves form new bonds. A step in which one atom is taken and the rest escapes as a radical wasn't searched, and may be easier.", "The alloy is modelled as ordered, with alternate cube planes of In and Ga, so that the two alternate along the face's chains.", "Some of these results are doubtful; see the notes after them."], "reacting_bonds": {"mechanism_searched": "The molecule's Br goes to Ga. Its other Br is drawn towards As, but may end elsewhere.", "site_and_mechanism": "over two atoms that aren't bonded", "bonds_to_form": ["Ga55–Br65"], "bonds_to_break": ["Br65–Br66"], "pairs_that_the_search_drew_together": ["As51–Br66"]}, "outcome": "One saddle was found on the path. On its path the gas has already split at other atoms by the path's start, at -2.90 eV in r²SCAN+rVV10, and the way on to the named cation is uphill.", "values": [{"quantity": "barrier, for a later part of the step", "definition": "The energy of the saddle less that of the path's start.", "eV": {"r²SCAN+rVV10": 0.72, "HSE06-D3(BJ)": 0.73, "rev-vdW-DF2": 0.66, "RPBE": 0.59, "ωB97M-V": 0.64}, "agreement": "The slab's 4 methods with dispersion span 0.09 eV, or 12% of r²SCAN+rVV10's value.", "zero_point_term_to_add_eV": {"r²SCAN+rVV10": -0.01}}, {"quantity": "saddle's energy from the gas, for a later part of the step", "definition": "The energy of the saddle less that of the reactants apart. It's negative where the saddle lies below the gas's level.", "eV": {"r²SCAN+rVV10": -2.18, "HSE06-D3(BJ)": -2.31, "rev-vdW-DF2": -1.95, "RPBE": -1.33, "ωB97M-V": -2.26}, "agreement": "The slab's 4 methods with dispersion agree on the sign, and span 0.36 eV, or 17% of r²SCAN+rVV10's value. RPBE, without dispersion, has the same sign as r²SCAN+rVV10.", "zero_point_term_to_add_eV": {"r²SCAN+rVV10": 0.01}}, {"quantity": "reverse barrier, for a part of the step", "definition": "The energy of the saddle less that of the path's end.", "eV": {"r²SCAN+rVV10": 0.21, "HSE06-D3(BJ)": 0.18, "rev-vdW-DF2": 0.17, "RPBE": 0.22, "ωB97M-V": 0.24}, "agreement": "The slab's 4 methods with dispersion span 0.07 eV, or 33% of r²SCAN+rVV10's value.", "zero_point_term_to_add_eV": {"r²SCAN+rVV10": -0.01}}, {"quantity": "adsorption energy", "definition": "The energy of the adsorbed complex less that of the reactants apart. It's negative where the gas binds, before it reacts. Only places near the reacting sites were searched.", "eV": {"r²SCAN+rVV10": -0.37, "HSE06-D3(BJ)": -0.39, "rev-vdW-DF2": -0.37, "RPBE": 0.23, "ωB97M-V": -0.14}, "agreement": "The slab's 4 methods with dispersion agree on the sign, and span 0.25 eV, or 68% of r²SCAN+rVV10's value. RPBE, without dispersion, has the opposite sign to r²SCAN+rVV10.", "zero_point_term_to_add_eV": {"r²SCAN+rVV10": 0.02}}, {"quantity": "reaction energy", "definition": "The energy of the path's end less that of the reactants apart. It's negative where the step releases energy. The product is the minimum in which this path ends, and may not be the lowest.", "eV": {"r²SCAN+rVV10": -2.39, "HSE06-D3(BJ)": -2.49, "rev-vdW-DF2": -2.11, "RPBE": -1.56, "ωB97M-V": -2.5}, "agreement": "The slab's 4 methods with dispersion agree on the sign, and span 0.39 eV, or 16% of r²SCAN+rVV10's value. RPBE, without dispersion, has the same sign as r²SCAN+rVV10.", "zero_point_term_to_add_eV": {"r²SCAN+rVV10": 0.02}}], "notes": ["A separate search over sites and conformers found no product of this equation alone that lies more than 0.05 eV below this path's.", "No rate is given, since the barrier or the vibrations that were calculated don't support one."], "states": {"about": "All of these are r²SCAN+rVV10's, unless a key names another method. An atom's number is its place in the cell, and a bonded neighbour is any atom within about 1.3 times the sum of the covalent radii, which at a saddle can be a mere contact. Energies count from the surface before the step, with any arriving gas far away. An imaginary wavenumber is from DFT's curvature along a direction that the optimiser's model gave, so its size is a lower limit. A slab's gap and edges are those of the whole thin slab at its k-points, surface states and underside included, so they aren't the material's own. Those points omit Γ, so they can overstate even the slab's gap, and serve only to compare states. Where a molecule has no bound empty level, its LUMO is a state of its box. The dipole is the whole cell's, and is positive where its positive end is on top.", "in_order": [{"state": "the surface before the step", "is": "a minimum", "bonded_neighbours_Å": {"As51": "Ga57 2.41, Ga43 2.49, In54 2.61", "Ga55": "Br61 2.30, Br63 2.46, As58 2.51, As49 2.54"}, "bader_charges_e": {"As51": -0.64, "Ga55": 1.07}, "gap_eV": {"r²SCAN+rVV10": 1.29, "HSE06-D3(BJ)": 1.7}, "band_edges_from_the_vacuum_eV": {"r²SCAN+rVV10": {"highest_filled": -5.74, "lowest_empty": -4.45}, "HSE06-D3(BJ)": {"highest_filled": -5.92, "lowest_empty": -4.22}}, "dipole_e_Å": -0.27}, {"state": "the arriving gas", "is": "a molecule of Br₂", "lengths_Å": {"Br65–Br66": 2.29}, "bonded_neighbours_Å": {"Br65": "Br66 2.29", "Br66": "Br65 2.29"}, "bader_charges_e": {"Br65": 0.0, "Br66": 0.0}, "homo_lumo_gap_eV": {"r²SCAN+rVV10": 2.65, "HSE06-D3(BJ)": 3.71}}, {"state": "the adsorbed complex", "is": "a minimum off the path, the lowest that was found with the gas whole, which may lie at another site", "energy_eV": -0.37, "lengths_Å": {"Br65–Br66": 2.39, "Br65–Br63": 2.82, "Br66–In53": 3.37}, "bonded_neighbours_Å": {"In53": "As50 2.58, As38 2.62, As58 2.75, Br62 3.06", "Br63": "Ga55 2.40, Br65 2.82", "Br65": "Br66 2.39, Br63 2.82", "Br66": "Br65 2.39"}, "bader_charges_e": {"In53": 0.88, "Br63": -0.4, "Br65": 0.02, "Br66": -0.17, "sum over the atoms from the gas": -0.15}, "gap_eV": {"r²SCAN+rVV10": 1.3, "HSE06-D3(BJ)": 1.77}, "dipole_e_Å": -0.37, "other_bonds_since_the_reactants": "Br63–Br65 formed, and Ga56–Br63 parted"}, {"state": "the path's start", "is": "a minimum", "energy_eV": -2.9, "lengths_Å": {"Ga55–Br65": 5.64, "Br65–Br66": 3.6, "As51–Br66": 2.34}, "bonded_neighbours_Å": {"As51": "Br66 2.34, Ga57 2.46, Ga43 2.54, In54 2.72", "Ga55": "Br61 2.29, Br63 2.48, As49 2.51, As58 2.54", "Br65": "In52 2.51", "Br66": "As51 2.34"}, "bader_charges_e": {"As51": -0.24, "Ga55": 1.06, "Br65": -0.56, "Br66": -0.33, "sum over the atoms from the gas": -0.89}, "gap_eV": {"r²SCAN+rVV10": 1.32, "HSE06-D3(BJ)": 1.73}, "dipole_e_Å": -0.52, "other_bonds_since_the_reactants": "In52–Br65 formed"}, {"state": "the saddle", "is": "a saddle", "energy_eV": -2.18, "lengths_Å": {"Ga55–Br65": 3.1, "Br65–Br66": 3.59, "As51–Br66": 2.34}, "angles_deg": {"Br66–Br65–Ga55": 93}, "imaginary_wavenumber_per_cm": 81, "bonded_neighbours_Å": {"As51": "Br66 2.34, Ga57 2.46, Ga43 2.55, In54 2.70", "Ga55": "Br63 2.29, Br61 2.30, As49 2.51, As58 3.05", "Br65": "In52 2.60", "Br66": "As51 2.34"}, "bader_charges_e": {"As51": -0.24, "Ga55": 1.18, "Br65": -0.55, "Br66": -0.34, "sum over the atoms from the gas": -0.89}, "gap_eV": {"r²SCAN+rVV10": 1.49, "HSE06-D3(BJ)": 1.91}, "dipole_e_Å": -0.55, "other_bonds_since_the_reactants": "In52–Br65 formed, and Ga55–As58 and Ga56–Br63 parted"}, {"state": "the path's end", "is": "a minimum", "energy_eV": -2.39, "lengths_Å": {"Ga55–Br65": 2.48, "Br65–Br66": 3.64, "As51–Br66": 2.34}, "bonded_neighbours_Å": {"As51": "Br66 2.34, Ga57 2.46, Ga43 2.55, In54 2.69", "Ga55": "Br63 2.29, Br61 2.31, Br65 2.48, As49 2.52", "Br65": "Ga55 2.48, In52 2.81", "Br66": "As51 2.34"}, "bader_charges_e": {"As51": -0.24, "Ga55": 1.26, "Br65": -0.52, "Br66": -0.35, "sum over the atoms from the gas": -0.87}, "gap_eV": {"r²SCAN+rVV10": 1.54, "HSE06-D3(BJ)": 1.98}, "dipole_e_Å": -0.45, "other_bonds_since_the_reactants": "In52–Br65 and In54–Br64 formed, and Ga55–As58 and Ga56–Br63 parted"}]}, "structures": {"about": "Positions in Å of the reacting groups and the atoms that hold them, with the vacuum along +z. The minima and saddles are r²SCAN+rVV10's. The slab is periodic in its plane, so two bonded atoms may be printed a cell apart.", "the path's start": "Ga43 6.82 13.22 12.51; As49 9.64 16.79 14.60; As51 5.85 11.79 14.37; In52 10.40 14.10 14.69; In54 7.06 9.35 14.43; Ga55 7.98 18.22 15.84; Ga57 3.43 12.13 14.10; As58 5.90 19.24 14.81; Br61 7.44 17.20 17.82; Br63 9.33 20.21 16.44; Br65 9.75 12.96 16.83; Br66 6.20 13.13 16.26", "the saddle": "Ga43 6.81 13.18 12.54; As49 9.65 16.86 14.51; As51 5.87 11.62 14.32; In52 10.41 14.29 14.72; In54 7.06 9.21 14.33; Ga55 7.85 17.12 16.23; Ga57 3.46 12.08 14.12; As58 5.98 19.13 14.91; Br61 5.84 16.04 16.57; Br63 8.41 18.55 17.93; Br65 9.31 14.52 17.07; Br66 6.45 12.46 16.42", "the path's end": "Ga43 6.81 13.20 12.52; As49 9.74 16.88 14.58; As51 5.89 11.64 14.30; In52 10.53 14.35 14.55; In54 7.04 9.21 14.33; Ga55 8.28 16.59 16.62; Ga57 3.48 12.08 14.09; As58 5.94 19.27 15.07; Br61 6.02 16.12 16.48; Br63 8.68 18.18 18.21; Br65 9.41 14.44 17.12; Br66 6.41 12.49 16.42"}, "notes_on_the_results": {"doubts": ["The search met a form of the surface 0.17 eV below the one that it began from, and energies count from the lower. A state that doesn't share that form may be too high by about as much.", "At the path's start Br65–Br66 parted already. No saddle was located for that, and one may lie higher.", "One of the potential's lowest adsorbed complexes reacted as DFT relaxed it, by this step or another, so there may be a way with no barrier."]}, "run_times": ["search for the lowest product with the learned potential PET-MAD and D3(BJ), 4 runs (62 to 66 atoms): 94 to 150 s each on 16 vCPUs (AMD EPYC, Intel Xeon).", "r²SCAN+rVV10 relaxation, with the learned potential PET-MAD choosing the steps, 13 runs (60 to 66 atoms): 41 to 446 s each on 16 vCPUs (AMD EPYC, Intel Xeon, Intel Xeon 6975P-C).", "r²SCAN+rVV10 single point, with a search for lower electronic states, 16 runs (60 to 66 atoms): 79 to 372 s each on 16 vCPUs (AMD EPYC, AMD EPYC 9755, Intel Xeon, Intel Xeon 6975P-C, Intel Xeon Platinum 8488C).", "r²SCAN+rVV10 relaxation of a molecule in the DFT code, with the learned potential PET-MAD choosing the steps (2 atoms): 9 s on 8 vCPUs (AMD EPYC).", "r²SCAN+rVV10 single point of a molecule in the DFT code, with a search for lower electronic states (2 atoms): 12 s on 8 vCPUs (AMD EPYC).", "relaxations with the learned potential PET-MAD and D3(BJ) (64 atoms): 55 s on 8 vCPUs (Intel Xeon).", "search for the step's paths with the learned potential PET-MAD and D3(BJ) (66 atoms): 337 s on 16 vCPUs (Intel Xeon).", "starts for a second search with the learned potential PET-MAD and D3(BJ) (66 atoms): 94 s on 8 vCPUs (Intel Xeon).", "searches for saddles and their ends with a learned potential, and not DFT (66 atoms): 43 s on one shared H100.", "single points on a second search's paths with the learned potential PET-MAD and D3(BJ) (66 atoms): 32 s on 4 vCPUs (AMD EPYC).", "r²SCAN+rVV10 search for saddles and their ends in the DFT code, with the learned potential PET-MAD choosing the steps, 3 runs (66 atoms): 1,031 to 1,798 s each on 16 vCPUs (AMD EPYC 9755, Intel Xeon 6975P-C).", "rev-vdW-DF2 single point of a molecule in the DFT code, with a search for lower electronic states (2 atoms): 9 s on 8 vCPUs (AMD EPYC).", "RPBE single point of a molecule in the DFT code, with a search for lower electronic states (2 atoms): 5 s on 8 vCPUs (AMD EPYC).", "HSE06-D3(BJ) single point of a molecule in the DFT code, with a search for lower electronic states (2 atoms): 8 s on 8 vCPUs (AMD EPYC).", "ωB97M-V single point of a molecule in the DFT code, with a search for lower electronic states (2 atoms): 19 s on 8 vCPUs (AMD EPYC).", "rev-vdW-DF2 single point, with a search for lower electronic states, 2 runs (64 to 66 atoms): 85 to 134 s each on 16 vCPUs (AMD EPYC, AMD EPYC 9755).", "RPBE single point, with a search for lower electronic states, 2 runs (64 to 66 atoms): 101 to 116 s each on 16 vCPUs (Intel Xeon, Intel Xeon 6975P-C).", "HSE06-D3(BJ) single point, with a search for lower electronic states, 2 runs (64 to 66 atoms): 25 to 28 s each on one H100.", "ωB97M-V single point, with a search for lower electronic states, 2 runs (64 to 66 atoms): 65 to 74 s each on one H100.", "rev-vdW-DF2 single points on 3 structures in the DFT code, with a search for lower electronic states (66 atoms): 207 s on 16 vCPUs (AMD EPYC).", "RPBE single points on 3 structures in the DFT code, with a search for lower electronic states (66 atoms): 343 s on 16 vCPUs (AMD EPYC 9755).", "HSE06-D3(BJ) single points on 3 structures in the DFT code, with a search for lower electronic states (66 atoms): 65 s on one H100.", "ωB97M-V single points on 3 structures in the DFT code, with a search for lower electronic states (66 atoms): 200 s on one H100.", "r²SCAN+rVV10 force constants by finite differences in the DFT code, 5 runs (64 to 66 atoms): 967 to 2,130 s each on 16 vCPUs (AMD EPYC, AMD EPYC 9755, Intel Xeon, Intel Xeon 6975P-C).", "r²SCAN+rVV10 force constants by finite differences in the DFT code (2 atoms): 21 s on 8 vCPUs (AMD EPYC)."]}